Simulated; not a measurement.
{"formula": "PrNi2Ge2", "space_group": "I4/mmm", "property": "surface energy and work function", "of": {"face": "(0 0 1)", "terminations": ["Ge, with 2 Ni at 1.14 Å beneath it as cut", "Pr, with Ge at 1.32 Å beneath it as cut"]}, "method": {"name": "r²SCAN on a slab", "program": "our DFT code", "known_error": "In our r²SCAN tests, work functions were 0.2 eV too low on average and up to 0.7 (37 faces of 16 crystals), and five elements' mean surface energies within 21% of measurement; compounds' are untested."}, "notes": ["The slab has no spin, so any moment that Ni would take up at the face is left out.", "The surface stress is rough: in our test on one face of a metal, it went from 0.8 to 1.9 N/m with the mesh and the thickness.", "The cut breaks 23.4 Pr–Ge (3.21 Å), 23.4 Pr–Ni (3.22 Å) and 5.8 Ge–Ge (2.65 Å) bonds per nm², for the two new faces together.", "The slab's two sides differ, so its energy and stress are their means, and any pair of numbers is in the order of the terminations.", "The slab is bare and stoichiometric. A learned potential (PET-OMat) chose its cut and starting positions, from which r²SCAN relaxed it, with its middle held. A reconstruction may have been missed, and no other thickness was tried.", "The remaining notes are on the crystal's structure and ground state.", "Pr is calculated as trivalent, with its 4f electrons held in the core, so their moment and levels are left out. Its PAW file is pslibrary's, regenerated with an added f projector that was set by agreement with VASP."], "values": {"mean_surface_energy_J_per_m2": 1.4, "work_function_eV": [4.68, 2.48], "mean_tensile_surface_stress_averaged_over_directions_N_per_m": 0.4, "outer_atoms_move_out_from_slab_middle_A": [{"Ge": -0.13}, {"Pr": -0.33}]}, "structure": {"cell": {"a": 4.138, "c": 9.866}, "sites": [["Pr", "2a", 0, 0, 0], ["Ni", "4d", 0, 0.5, 0.25], ["Ge", "4e", 0, 0, 0.3659]], "relaxed_in": "r²SCAN", "starting_structure": "a measured one from the Crystallography Open Database", "slab": {"atoms": 15, "thickness_A": 14.8, "surface_cell": {"a": 4.14, "b": 4.14, "gamma": 90.0}}}, "ground_state": {"method": "r²SCAN", "program": "our DFT code", "energy_above_hull_meV_per_atom": 0, "magnetic_order_without_4f_moments": "none"}, "notes_on_the_results": {"notes": ["Another cut of this face gives 1.43 J/m²."]}, "run_times": {"this_property": ["The learned potential PET-OMat, first guess at the structure, which DFT may not use (5 atoms): 9 s on 4 vCPUs (AMD EPYC).", "The learned potential PET-OMat, screening and relaxations of candidate slabs, 3 runs (at most 112 atoms): from 27 s (1 face) to 2.2 min (12 faces) on 16 vCPUs, summing to 3.4 min.", "Our DFT code, r²SCAN relaxation in a fixed cell, 2 runs (cell with vacuum, 5 steps): 49 s (15 atoms, 81 k-points) and 3.2 min (30 atoms, 45 k-points) on 4 vCPUs (AMD EPYC).", "Our DFT code, r²SCAN relaxation in a fixed cell, 3 runs (cell with vacuum): from 33 s (20 atoms, 81 k-points, 4 steps) to 1.8 min (40 atoms, 36 k-points, 6 steps) on 16 vCPUs, summing to 3.0 min.", "Our DFT code, r²SCAN single point, 6 runs: from 25 s (10 atoms, 1,372 k-points) to 96 s (40 atoms, 84 k-points, cell with vacuum) on 16 vCPUs, summing to 5.7 min.", "Our DFT code, r²SCAN single point, 4 runs: from 20 s (5 atoms, 14×14×14 k-mesh) to 84 s (5 atoms, 2,548 k-points) on 4 vCPUs, summing to 3.9 min.", "Together these used 3.8 vCPU-hours.", "These runs were for 5 cuts of its faces together."]}}